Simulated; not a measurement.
{"guest": "Sc", "face": "NiAl(110)", "about": "Sc in place of Ni, from the face inwards. That bears on whether it gathers at the face of a growing film of NiAl, or is buried in it. The face was cut from the crystal with a = 2.88 Å, with Al and Ni outermost.", "method": "Plane-wave PAW DFT in VASP 6.6.1, with its usual datasets at 450 eV. rev-vdW-DF2 made the structures, from the proposals of the learned potential PET-MAD. RPBE, BEEF-vdW and r²SCAN+rVV10 are single points on those, with all lengths scaled to each one's own lattice. The face is an ideal one, in a small cell with no other defect, and energies are electronic unless they say otherwise. The slab is Al36Ni36, 10.3 Å thick with its lowest 24 atoms held, in a cell of 0.70 nm² by 23.7 Å. Its k-mesh is 3×3 for structures and 4×4 shifted for energies, which are extrapolated from a Gaussian smearing of 0.2 eV, and have a dipole correction. The slab's runs have no spin, and each state was tested for a magnet from one start in rev-vdW-DF2. Against rev-vdW-DF2's, lengths are +1.3% in RPBE, +0.7% in BEEF-vdW, -0.7% in r²SCAN+rVV10. The guest is counted from solid Sc, and the atom that it replaces from ferromagnetic solid Ni, which needn't be in equilibrium with this compound.", "search": "One Ni atom was replaced in each of 3 of its planes. At each site, PET-MAD relaxed 32 starts up to 1.5 Å off the site, and DFT the lowest one or two that stayed within 2.4 Å of it and left the other atoms on theirs. Any structure in which whole planes of the film had slid was set aside, even if lower, since these values are for the unfaulted film. The guest may be lower between the atoms, on top of the face, or where a neighbour has filled the site, none of which is sought here, and nor is any barrier.", "known_errors": ["Our check against measurements, mostly quoted ones, had only lone atoms in pure metals, with no halogen and only two on a lattice site. It added the interstitials' zero-point energies. For the deepest H's energy against the enthalpy of solution in the bulk, in 14 cases (H), rev-vdW-DF2 was off by a mean 0.11 eV (24% of their mean size), and by 21% in the changes between them, which met our mark. The first figure is 42% in RPBE, 52% in BEEF-vdW and 23% in r²SCAN+rVV10. For the face's state against the deepest, beside the enthalpy of segregation, in 15 cases (C, S, Si and H), rev-vdW-DF2 was off by a mean 0.29 eV (23% of their mean size), and by 56% in the changes between them, which missed our mark. The first figure is 25% in RPBE, 25% in BEEF-vdW and 30% in r²SCAN+rVV10. Those on a lattice site were off by 0.70 eV (50%) and 0.75 eV (79%), against measurements that we had marked beforehand as weak.", "In random samples, the differences between a case's states and tops moved by a mean 0.01 eV (1% of their mean size) and at most 0.10 eV, in 174 cases, with two more k-points each way in rev-vdW-DF2. Lone atoms' formation energies then moved by a mean 0.01 eV (1% of their mean size) and at most 0.14 eV, in 171 cases. The Bader charges' grid wasn't tested.", "Our DFT code, a second code with its own datasets, differed on the energies between states and tops by a mean 0.02 eV (1% of their mean size) and at most 0.14 eV, in 122 cases, and in r²SCAN+rVV10 by a mean 0.02 eV (1% of their mean size) and at most 0.15 eV, in 122 cases. It didn't repeat the formation energies.", "On lattice sites, a larger slab moved those differences in rev-vdW-DF2 by a mean 0.11 eV (13% of their mean size) and at most 0.53 eV, in 18 cases, and the formation energies by a mean 0.09 eV (5% of their mean size) and at most 0.59 eV, in 20 cases.", "Between the atoms, a larger slab moved those differences in rev-vdW-DF2 by a mean 0.08 eV (4% of their mean size) and at most 0.37 eV, in 9 cases, and the formation energies by a mean 0.05 eV (4% of their mean size) and at most 0.20 eV, in 9 cases.", "With three times the starts, on the same potential, 1 of 119 states and 1 of 15 tops were new or over 0.05 eV lower."], "sites": [{"site_under_the_outermost_atoms_Å": 0.2, "the_guest_lies": "beside or over the vacancy, rather than in it", "formation_energy_eV": {"rev-vdW-DF2": 0.4, "RPBE": 0.4, "BEEF-vdW": 0.43, "r²SCAN+rVV10": 0.33, "range": "0.10 eV, 26% of their mean size", "signs": "agree"}, "energy_over_that_at_4.2_Å_eV": {"rev-vdW-DF2": -1.48, "RPBE": -1.47, "BEEF-vdW": -1.44, "r²SCAN+rVV10": -1.82, "range": "0.38 eV, 24% of their mean size", "signs": "agree"}, "in_rev-vdW-DF2": {"move_off_the_site_Å": 0.9, "height_over_the_clean_face's_outermost_atoms_Å": 0.7, "nearest_neighbours_Å": {"Al": [2.74, 2.75, 2.79, 2.79, 3.07, 3.08], "Ni": [2.93, 2.94]}, "bader_charge_e": 1.17, "largest_move_of_a_film_atom_Å": 0.2, "it_and_its_neighbours_Å": "Sc 0.00 0.00 0.70; Al 1.48 2.18 -0.05; Al -1.48 -2.18 -0.05; Al -2.58 0.73 -0.05; Al 2.58 -0.73 -0.05; Ni -0.96 2.66 -0.09; Ni 0.96 -2.66 -0.09; Al -0.48 1.33 -2.03; Al 0.48 -1.34 -2.03"}}, {"site_under_the_outermost_atoms_Å": 2.1, "the_guest_lies": "in the site", "formation_energy_eV": {"rev-vdW-DF2": 1.4, "RPBE": 1.49, "BEEF-vdW": 1.46, "r²SCAN+rVV10": 1.63, "range": "0.23 eV, 15% of their mean size", "signs": "agree"}, "energy_over_that_at_4.2_Å_eV": {"rev-vdW-DF2": -0.48, "RPBE": -0.37, "BEEF-vdW": -0.4, "r²SCAN+rVV10": -0.52, "range": "0.15 eV, 34% of their mean size", "signs": "agree"}, "in_rev-vdW-DF2": {"move_off_the_site_Å": 0.39, "height_over_the_clean_face's_outermost_atoms_Å": -1.75, "nearest_neighbours_Å": {"Ni": [2.55, 2.55, 2.88, 2.88, 3.1, 3.1], "Al": [2.66, 2.66, 2.69, 2.69, 2.76, 2.76, 2.84, 2.84]}, "bader_charge_e": 1.16, "largest_move_of_a_film_atom_Å": 0.53, "it_and_its_neighbours_Å": "Sc 0.00 0.00 -1.75; Ni -1.85 -0.67 -0.13; Ni 1.85 0.67 -0.13; Al -1.49 -2.17 -2.15; Al 1.49 2.17 -2.15; Al 2.57 -0.72 -2.13; Al -2.57 0.72 -2.13; Al -0.55 1.50 0.50; Al 0.56 -1.50 0.50; Al -0.49 1.38 -4.18; Al 0.49 -1.38 -4.18; Ni 0.97 -2.69 -2.13; Ni -0.96 2.69 -2.13; Ni -1.90 -0.67 -4.10; Ni 1.90 0.67 -4.10"}}, {"site_under_the_outermost_atoms_Å": 4.2, "the_guest_lies": "in the site", "formation_energy_eV": {"rev-vdW-DF2": 1.88, "RPBE": 1.86, "BEEF-vdW": 1.87, "r²SCAN+rVV10": 2.15, "range": "0.29 eV, 15% of their mean size", "signs": "agree"}, "in_rev-vdW-DF2": {"move_off_the_site_Å": 0.14, "height_over_the_clean_face's_outermost_atoms_Å": -4.01, "nearest_neighbours_Å": {"Al": [2.64, 2.64, 2.68, 2.68, 2.68, 2.68, 2.71, 2.71], "Ni": [2.73, 2.73, 2.85, 2.85, 2.9, 2.9]}, "bader_charge_e": 1.11, "largest_move_of_a_film_atom_Å": 0.32, "it_and_its_neighbours_Å": "Sc 0.00 0.00 -4.01; Al 1.48 2.18 -4.13; Al -1.48 -2.18 -4.13; Al 2.57 -0.74 -4.14; Al -2.57 0.74 -4.14; Al 0.52 -1.46 -1.82; Al -0.52 1.46 -1.82; Al -0.51 1.43 -6.26; Al 0.51 -1.43 -6.26; Ni 1.87 0.65 -2.13; Ni -1.87 -0.65 -2.13; Ni -0.97 2.68 -4.06; Ni 0.97 -2.68 -4.06; Ni -1.87 -0.66 -6.13; Ni 1.87 0.66 -6.13"}}], "run_times": ["rev-vdW-DF2 single points on a crystal at several volumes in VASP, 3 runs (1 to 2 atoms): 356 to 442 s each on 16 vCPUs (AMD EPYC).", "RPBE single points on a crystal at several volumes in VASP, 3 runs (1 to 2 atoms): 28 to 56 s each on 16 vCPUs (AMD EPYC).", "BEEF-vdW single points on a crystal at several volumes in VASP, 3 runs (1 to 2 atoms): 380 to 589 s each on 16 vCPUs (AMD EPYC).", "r²SCAN+rVV10 single points on a crystal at several volumes in VASP, 3 runs (1 to 2 atoms): 86 to 231 s each on 16 vCPUs (AMD EPYC).", "a search with the learned potential PET-MAD, 4 runs (72 atoms): 53 to 69 s each on 16 vCPUs (AMD EPYC).", "rev-vdW-DF2 relaxation of a slab in VASP, with the learned potential PET-MAD choosing the steps, 5 runs (72 atoms): 640 to 826 s each on 16 vCPUs (AMD EPYC, Intel Xeon).", "rev-vdW-DF2 single point on a slab in VASP, with Bader's charges by critic2, 4 runs (72 atoms): 421 to 851 s each on 16 vCPUs (AMD EPYC, Intel Xeon).", "RPBE, BEEF-vdW and r²SCAN+rVV10 single points on a slab in VASP, 4 runs (72 atoms): 2,386 to 3,199 s each on 16 vCPUs (AMD EPYC, Intel Xeon).", "rev-vdW-DF2 test for spin in VASP, 4 runs (72 atoms): 1,270 to 2,067 s each on 16 vCPUs (AMD EPYC, Intel Xeon)."]}